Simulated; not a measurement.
{"formula": "Ca6Rh2N", "space_group": "P2_1/c", "property": "relaxed structure and formation energy", "method": {"name": "r²SCAN", "program": "dft", "known_error": "On alloys and other crystals with few anions or none in our tests, it missed measured formation enthalpies by 0.05 eV per atom and volumes by 1.5% on average. Its competing phases and elements may have used any of our builds. Put on one zero, their energies agreed within 0.13 meV per atom in nine of ten, but about one magnetic run in fifty ended in another state."}, "notes": ["A learned potential took the relaxation's first steps, and DFT finished it. No distortion of lower symmetry was looked for, except any that an order of spins or orbitals brings, so the crystal may be unstable against one.", "The hull is built from a list of measured and predicted phases of these elements, in the same method. Most of those were relaxed by a learned potential and then loosely by DFT, which in a few left the potential's cell as it was.", "In our tests the cohesive energies of 22 transition metals missed by 0.4 eV per atom on average, and a compound carries its elements' errors in proportion.", "The states at the Fermi level are averaged over about 0.1 eV.", "A label such as Ca1 counts that element's sites, in the structure's order.", "The formation energy is relative to fcc Ca, fcc Rh and N₂ molecules.", "Our list of phases has no other structure of this formula, so none was compared."], "values": {"formation_energy_eV_per_atom": -0.486, "energy_above_hull_meV_per_atom": 45, "cohesive_energy_eV_per_atom": 3.62, "band_gap_eV": 0.0, "states_at_fermi_level_per_eV_per_atom": 0.4, "unenhanced_sommerfeld_coefficient_mJ_per_K2_per_mol_of_atoms": 0.94, "density_g_per_cm3": 3.38, "volume_Å3_per_atom": 25.11, "magnetic_order": "none", "dimensions_of_bonding": 3, "is_polar": false, "nearest_neighbours_Å": {"Ca–N": 2.38, "Ca–Rh": 2.82}, "neighbours": {"Ca1": "1 N at 2.38 Å and 2 Rh at 2.82 and 2.88 Å", "Ca2": "1 N at 2.45 Å and 3 Rh (1 at 2.99, 1 at 3.10 and 1 at 3.26 Å)", "Ca3": "1 N at 2.38 Å and 3 Rh (1 at 2.83, 1 at 3.06 and 1 at 3.27 Å)", "Rh": "8 Ca at 2.82 to 3.27 Å", "N": "6 Ca (4 at 2.38 and 2 at 2.45 Å) [NCa₆ octahedron]"}, "shortest_distances_of_other_pairs_Å": {"Ca–Ca": 3.34}, "lowest_mixture_of_other_formulas": [{"formula": "Ca5Rh2", "space_group": "C2/c", "share_of_atoms": 0.583, "formation_energy_eV_per_atom": -0.333, "structure_is_from": "Alexandria"}, {"formula": "Ca2N", "space_group": "R-3m", "share_of_atoms": 0.333, "formation_energy_eV_per_atom": -0.897, "structure_is_from": "the Materials Project"}, {"formula": "CaRh2", "space_group": "P6_3/mmc", "share_of_atoms": 0.083, "formation_energy_eV_per_atom": -0.448, "structure_is_by_analogy": true}], "energy_above_that_mixture_meV_per_atom": 45}, "structure": {"cell": {"a": 6.549, "b": 7.356, "c": 11.341, "beta": 124.18}, "sites": [["Ca", "4e", 0.1168, 0.0401, 0.2388], ["Ca", "4e", 0.2113, 0.7063, 0.0594], ["Ca", "4e", 0.3638, 0.1567, 0.0601], ["Rh", "4e", 0.2828, 0.1019, 0.7505], ["N", "2a", 0, 0, 0]], "relaxed_in": "r²SCAN", "before_relaxation": {"source": "a calculated one from the Alexandria database", "space_group": "P2_1/c", "cell": {"a": 6.567, "b": 7.428, "c": 11.362, "beta": 123.92}, "sites": [["Ca", "4e", 0.1198, 0.0384, 0.2398], ["Ca", "4e", 0.2106, 0.7062, 0.0588], ["Ca", "4e", 0.3636, 0.157, 0.0585], ["Rh", "4e", 0.2849, 0.1028, 0.7502], ["N", "2a", 0, 0, 0]]}}, "notes_on_the_results": {"notes": ["No moments survive from a start with parallel spins."]}, "run_times": {"relaxation_and_ground_state": ["The learned potential PET-MAD, first guess at the structure, which DFT may not use (18 atoms): 13 s on 4 vCPUs (AMD EPYC).", "r²SCAN single point (18 atoms, 24 k-points, spin-polarised): 35 s on 4 vCPUs (Intel Xeon).", "r²SCAN single point, 3 runs (18 atoms): from 11 s (200 k-points) to 32 s (72 k-points, spin-polarised, light settings) on 16 vCPUs, summing to 56 s.", "r²SCAN relaxation (18 atoms, 96 k-points, 4 steps): 25 s on 16 vCPUs (Intel Xeon).", "r²SCAN single point with band energies (18 atoms, 96 k-points, bands at 164 k-points): 26 s on 16 vCPUs (Intel Xeon).", "Together these used 32 vCPU-minutes."]}}